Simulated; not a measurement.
{"formula": "C12H8FN3", "space_group": "P-1", "property": "refractive index and optical absorption", "method": {"name": "r²SCAN+rVV10 by independent particles, moved to HSE06's gap, without excitons, local fields, phonons or spin–orbit coupling", "program": "dft", "known_error": "In our tests on three crystals of molecules or rare-gas atoms the refractive index was 6 to 9% too high, partly because their relaxed cells are denser than the measured ones."}, "notes": ["Local fields, which are strong in a molecule or a molecular ion, would lower the index most along its bonds, and can halve the birefringence.", "The onsets rest on HSE06's gap, which is too narrow in such crystals, and leave out excitons, which lower a real edge and so take back much of that error, or reverse it. In our two tests, that gap lay 0.3 and 0.4 eV above the measured edge of absorption.", "Coordinates of k are in the reciprocal axes of the conventional cell.", "The remaining notes are on the crystal's structure and ground state.", "In a crystal of molecules, the gap in r²SCAN+rVV10 was typically 35 to 45% narrower than by G₀W₀ in our tests."], "values": {"refractive_index_at_long_wavelengths": 1.93, "electronic_permittivity": 3.71, "refractive_index_at_589_nm": 2.03, "refractive_index_at_589_nm_by_polarisation": {"nearly perpendicular to the ac plane": 1.55, "at 29° from a": 2.06, "at 36° from c": 2.39}, "birefringence_at_long_wavelengths": 0.692, "birefringence_at_589_nm": 0.841, "abbe_number": 10, "onset_of_direct_absorption_at_1_per_μm_eV": 3.26, "onset_above_band_gap_eV": 0.03, "onset_of_direct_absorption_at_10_per_μm_eV": 3.5, "direct_absorption_at_589_nm_per_μm": 0, "efficiency_of_an_ideal_solar_cell_0.5_μm_thick_by_direct_absorption_percent": 2.4}, "structure": {"cell": {"a": 6.677, "b": 6.936, "c": 11.072, "alpha": 79, "beta": 82.51, "gamma": 63.79}, "sites": [["C", "2i", 0.0234, 0.2056, 0.1298], ["C", "2i", 0.0248, 0.1979, 0.3813], ["C", "2i", 0.0801, 0.2164, 0.0041], ["C", "2i", 0.1447, 0.8293, 0.6689], ["C", "2i", 0.1486, 0.8258, 0.7931], ["C", "2i", 0.1948, 0.2276, 0.3086], ["C", "2i", 0.1947, 0.2325, 0.1808], ["C", "2i", 0.3209, 0.6661, 0.2441], ["C", "2i", 0.3833, 0.2753, 0.8746], ["C", "2i", 0.4001, 0.2895, 0.6703], ["C", "2i", 0.4084, 0.6756, 0.3485], ["C", "2i", 0.4272, 0.689, 0.1294], ["H", "2i", 0.0081, 0.2024, 0.9266], ["H", "2i", 0.0214, 0.193, 0.48], ["H", "2i", 0.1707, 0.6402, 0.2524], ["H", "2i", 0.2738, 0.8549, 0.607], ["H", "2i", 0.2802, 0.8451, 0.8301], ["H", "2i", 0.3251, 0.2458, 0.3475], ["H", "2i", 0.3336, 0.6575, 0.44], ["H", "2i", 0.3696, 0.6769, 0.0457], ["N", "2i", 0.2683, 0.2487, 0.9881], ["N", "2i", 0.2957, 0.2645, 0.776], ["N", "2i", 0.3434, 0.259, 0.0931], ["F", "2i", 0.3095, 0.2785, 0.5716]], "relaxed_in": "r²SCAN+rVV10", "starting_structure": "a measured one from the Crystallography Open Database"}, "ground_state": {"method": "r²SCAN+rVV10", "program": "dft", "energy_above_hull_meV_per_atom": 285, "magnetic_order": "none"}, "notes_on_the_results": {"notes": ["Every transition is moved up by 0.67 eV, which makes the least direct gap 3.26 eV, as in HSE06. The band gap in HSE06 is 3.24 eV, and without phonons nothing is absorbed between the two.", "The transition across r²SCAN+rVV10's least direct gap, at the zone-boundary point k = (0, 0, 0.5), is weak: its Kane energy 2|p|²/m is 0.23 eV, as a mean over polarisations. The first transition at that point whose mean Kane energy is 1 eV or more lies 0.76 eV higher.", "Some polarisation reaches 1 per μm at 3.26 eV, and each has done so by 3.97 eV. But they don't all reach it at once until 4.35 eV.", "Up to 10 eV, the mean ε₂, smoothed by 0.1 eV, has peaks of 7.4 at 4.2 eV, 2.4 at 5.3 eV, 4.4 at 5.9 eV and 1.4 at 7.9 eV."]}, "run_times": {"this_property": ["HSE06 single point with band energies (48 atoms, 24 k-points, bands at 5 k-points): 32 s on 32 vCPUs (Intel Xeon).", "r²SCAN+rVV10 single point with independent-particle optics (48 atoms, 40 k-points, 190 bands, k·p interpolation between the k-points): 64 s on 16 vCPUs (Intel Xeon).", "r²SCAN+rVV10 single point with independent-particle optics (48 atoms, 40 k-points, 1 k-point for the optics, 67 empty bands): 28 s on 16 vCPUs (Intel Xeon).", "Together these used 42 vCPU-minutes."]}}